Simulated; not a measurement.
{"step": "HCOOH* → CHOH* + O*", "face": "Ru(0001)", "about": "Part of a network of reactions for the thermal atomic layer deposition of Ru on itself. The slab was cut from the crystal at rev-vdW-DF2's lattice (a = 2.711, c = 4.276 Å), and is 6.4 Å thick, with its lowest 50% of atoms held. In rev-vdW-DF2's tests of this slab with Cl, CO and an adatom, a finer k-mesh than the energies' moved an energy of adsorption by up to 0.01 eV (0.5%), a wider cell (where the site was the same) by 0.01 eV (0.6%), and more held layers by 0.07 eV (3.3%), where the percentages are of those energies' mean size.", "method": "Plane-wave PAW DFT in our DFT code. rev-vdW-DF2 made the structures and vibrations, from starts that learned potentials proposed, and r²SCAN+rVV10, optB88-vdW and RPBE are single points on those structures. optB88-vdW is close kin to rev-vdW-DF2, so their agreement shows little, and RPBE has no dispersion, so it binds large fragments too weakly. A star marks what is adsorbed. Each fragment is alone in its cell on a clean face, where a film that grows is crowded and rough. Energies are electronic, with no zero-point energy unless they say so. The slab is Ru64, with its lowest 32 atoms held, in a cell of 1.02 nm² by 22.5 Å, with a dipole correction. Its k-mesh is 2×2 shifted for structures and 3×3 shifted for energies, which are extrapolated from a Gaussian smearing of 0.2 eV. Each energy had a search for lower electronic states. rev-vdW-DF2's also tested for a magnet, and the other methods have spin only where it found one. Wavenumbers are with the slab held still, so by the reduced mass the stretch of a bond to one of its atoms is too low, by up to about half where that atom is much the lighter. Reactants and products are each at their lowest found, and apart, from runs that aren't among those timed here. Free molecules and solids were relaxed in rev-vdW-DF2 too, in cells and meshes of their own, and each method has one cutoff for them and the slab. Atoms count as bonded within 1.22 times the sum of their covalent radii plus 0.1 Å, and hollows of different stacking aren't told apart.", "search": "The learned potential PET-MAD began 18 scans and 40 guesses with the bonds half made, and refined the lowest, which it also tried at 24 other places. Another learned potential climbed from 32 copies of the lowest tops. DFT tried 3 of the lowest paths, and a lower one may exist. Moves between sites and conformers are taken to be faster than the step. One calculator jumped between all these structures, which is the likely cause of any warning on its trajectory's energy.", "known_errors": ["Against 15 barriers of small molecules on Ru, Rh, Ir and NiAl, derived from measurements (three are those of functionals that match molecular beams, one of them RPBE), the mean absolute error was 0.41 eV (46% of the mean size) in rev-vdW-DF2, 0.50 (55%) in r²SCAN+rVV10, 0.35 (39%) in optB88-vdW and 0.16 (18%) in RPBE. On average rev-vdW-DF2 put the 7 from the gas 0.56 eV (77%) too low, the 5 splittings on the surface 0.29 eV (31%) too low and the 3 recombinations 0.28 eV (22%) too high. In rev-vdW-DF2, 29 differences between them of over 0.2 eV (0.87 on average) were 58% off, and 86% had the right sign. So rev-vdW-DF2 missed our pass mark (0.2 eV and 25%, with differences under 50% off and 85% right in sign). RPBE met it. Trends between faces are barely tested. No measured case had a halogen, a precursor or a large ligand, or was on Mo or a silicide.", "A random 162 steps were searched again on PET-MAD alone, about three times as hard and from another seed. In rev-vdW-DF2 its top was over 0.1 eV lower (about 14% of a typical barrier) in 24, and that much higher in 11. Only 10 of the lower ones were converged saddles that lead to the products, and those were at most 0.5 eV lower.", "As a test of the program alone, VASP made r²SCAN+rVV10 single points on the same structures for 1099 steps of smaller fragments without spin. Its barriers differed from our DFT code's by a mean 0.004 eV (0.6% of their mean size), and by at most 0.03."], "outcome": "The top is a saddle that was converged on DFT's forces, with a negative curvature along its mode. DFT relaxations from its two sides gave the structures before and after it. Those could stop at 0.05 eV/Å, so either may be a shelf and no true minimum.", "top_above_the_reactants_eV": {"rev-vdW-DF2": 0.59, "r²SCAN+rVV10": 0.55, "optB88-vdW": 0.63, "RPBE": 0.9, "range": "0.35 eV, 52% of their mean size (0.08 eV without RPBE)"}, "top_above_the_free_molecule_eV": {"rev-vdW-DF2": -0.25, "r²SCAN+rVV10": -0.47, "optB88-vdW": -0.23, "RPBE": 0.72, "range": "1.19 eV, 285% of their mean size (0.24 eV without RPBE)", "signs": "differ, but only by RPBE's"}, "reaction_energy_eV": {"rev-vdW-DF2": -0.61, "r²SCAN+rVV10": -0.76, "optB88-vdW": -0.56, "RPBE": -0.15, "range": "0.61 eV, 117% of their mean size (0.20 eV without RPBE)", "signs": "agree"}, "rates": {"about": "By transition-state theory, at kT/h over the highest in free energy of the top and the two sides, with no tunnelling, diffusion or count of equivalent paths. Where two fragments meet, a constant is per site, and is to be multiplied by both coverages. The adsorbate's atoms vibrate harmonically on a rigid slab, with imaginary modes and those under 50 cm⁻¹ raised to that, which understates the entropy of what is loosely bound.", "°C": [200, 300, 400], "forward": {"rev-vdW-DF2_zero_point_change_to_the_top_eV": -0.04, "rev-vdW-DF2_prefactor_over_the_top_at_300_°C_per_s": "7.4e+11", "log10_rate_constant_per_s": {"rev-vdW-DF2": [6.0, 7.1, 7.8], "r²SCAN+rVV10": [6.4, 7.3, 8.0], "optB88-vdW": [5.6, 6.7, 7.5], "RPBE": [2.6, 4.3, 5.4], "range": [3.8, 3.0, 2.6], "range_without_RPBE": [0.8, 0.6, 0.5]}}, "backward": {"rev-vdW-DF2_zero_point_change_to_the_top_eV": 0.02, "rev-vdW-DF2_prefactor_over_the_top_at_300_°C_per_s": "1.7e+13", "log10_rate_constant_per_s": {"rev-vdW-DF2": [0.2, 2.5, 4.1], "r²SCAN+rVV10": [-1.0, 1.5, 3.3], "optB88-vdW": [0.4, 2.6, 4.2], "RPBE": [1.8, 3.8, 5.2], "range": [2.8, 2.3, 1.9], "range_without_RPBE": [1.4, 1.1, 0.9]}}, "from_the_gas": {"about": "Of an ideal gas that is trapped at every collision, and then either leaves or takes this step, on 15 sites a nm².", "collisions_per_site_and_s_at_10_Pa": [12000.0, 11000.0, 10000.0], "log10_chance_per_collision": {"rev-vdW-DF2": [-2.0, -2.4, -2.6], "r²SCAN+rVV10": [-0.2, -0.6, -1.0], "optB88-vdW": [-2.2, -2.5, -2.7], "RPBE": [-12.3, -10.9, -9.9], "range": [12.1, 10.3, 8.9], "range_without_RPBE": [2.0, 1.9, 1.7]}}}, "in_rev-vdW-DF2": {"apart": {"HCOOH*": "O to 1 Ru", "CHOH*": "C to 2 Ru; O to 1 Ru", "O*": "O to 3 Ru"}, "along_the_path": {"before": {"eV_against_the_top_on_the_structures_mesh": -0.33, "parting_O1–C2_Å": 1.39, "bonded": "O to 2 Ru; C to 1 Ru"}, "top": {"eV_against_the_top_on_the_structures_mesh": 0.0, "parting_O1–C2_Å": 1.77, "bonded": "O to 3 Ru; C to 1 Ru"}, "after": {"eV_against_the_top_on_the_structures_mesh": -1.12, "parting_O1–C2_Å": 2.9, "bonded": "O to 3 Ru; C to 3 Ru; H to 1 Ru"}}, "at_the_top": {"bonds_to_the_slab_Å": {"O1–Ru(s)": [2.06, 2.06, 2.14], "C2–Ru(s)": [2.03]}, "own_bonds_Å": {"O1–C2": 1.77, "C2–H3": 1.1, "C2–O4": 1.32, "O4–H5": 0.99}, "bader_charge_e": -0.64, "bader_charges_e": {"O1": -0.84, "C2": 0.66, "H3": 0.09, "O4": -1.09, "H5": 0.54}, "work_function_eV": {"clean": 5.3, "with_it": 5.11}, "d_band_centre_of_the_bonded_atoms_when_clean_eV": -1.46, "largest_move_of_a_slab_atom_Å": 0.12, "wavenumbers_cm-1": "294i 88 147 249 288 350 452 529 614 991 1166 1240 1346 3022 3269", "structure_Å": "O1 0.00 0.00 1.36; C2 1.41 -0.75 2.13; H3 1.74 0.13 2.70; O4 1.07 -1.74 2.94; H5 0.93 -2.56 2.41; Ru(s) 1.51 -0.86 0.10; Ru(s) 0.10 1.59 0.06; Ru(s) -1.33 -0.88 0.06"}}, "notes": ["No barrier was sought between the gas and its adsorbed state."], "run_times": ["a search for a fragment's poses with the learned potential PET-MAD (69 atoms): 489 s on 16 vCPUs (AMD EPYC).", "a search for a step's saddles with the learned potential PET-MAD (69 atoms): 1,108 s on 16 vCPUs (AMD EPYC).", "rev-vdW-DF2 search for a saddle and its ends in our DFT code, with the learned potential PET-MAD choosing the steps (69 atoms): 855 s on 16 vCPUs (AMD EPYC).", "rev-vdW-DF2 relaxation of a slab in our DFT code (64 atoms): 29 s on 16 vCPUs (AMD EPYC).", "rev-vdW-DF2 single point on a slab in our DFT code, with a search for lower electronic states, 3 runs (64 to 69 atoms): 16 to 310 s each on 16 vCPUs (AMD EPYC).", "r²SCAN+rVV10 single point on a slab in our DFT code, with a search for lower electronic states, 2 runs (64 to 69 atoms): 130 to 150 s each on 16 vCPUs (AMD EPYC).", "optB88-vdW single point on a slab in our DFT code, with a search for lower electronic states, 2 runs (64 to 69 atoms): 32 to 76 s each on 16 vCPUs (AMD EPYC).", "RPBE single point on a slab in our DFT code, with a search for lower electronic states, 2 runs (64 to 69 atoms): 24 to 54 s each on 16 vCPUs (AMD EPYC).", "searches for saddles and their ends with a learned potential, and not DFT (69 atoms): 17 s on one shared H100.", "rev-vdW-DF2 force constants of an adsorbate by finite differences in our DFT code (69 atoms): 450 s on 16 vCPUs (AMD EPYC)."]}